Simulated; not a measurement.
{"formula": "Tl2PtTe3O12", "space_group": "R-3m", "property": "spin–orbit splittings at the band edges", "method": {"name": "r²SCAN with spin–orbit coupling", "program": "dft", "known_error": "In our tests on 11 semiconductors with no atom heavier than tellurium, r²SCAN's split-off energies were typically 5% under the measured ones (in Carrier and Wei, arXiv:cond-mat/0403409), while its gaps are usually too narrow, and its spin splittings have had only one test against measurement (Sakano et al., arXiv:1205.3005)."}, "notes": ["The bands, and so the gap, were made self-consistent with spin–orbit coupling, with no atom moved.", "The crystal has an inversion, which with time reversal keeps every level twofold, so no band's spins are split.", "Coordinates of k are in the reciprocal axes of the conventional cell.", "The remaining notes are on the crystal's structure and ground state.", "In our tests on compounds of Rh, Ir, Pd, Pt or Au with oxygen or a halogen, the gap in r²SCAN was typically 30 to 50% narrower than HSE06's, which may itself be too wide."], "structure": {"cell": {"a": 7.234, "c": 17.066}, "sites": [["Tl", "6c", 0, 0, 0.369], ["Pt", "3a", 0, 0, 0], ["Te", "9d", 0.5, 0, 0.5], ["O", "18h", 0.1302, 0.8698, 0.1887], ["O", "18h", 0.139, 0.861, 0.9425]], "relaxed_in": "r²SCAN", "starting_structure": "a guess, made by putting other elements into another crystal's structure, and relaxing or resizing it with learned potentials"}, "values": {"r²SCAN_gap_without_the_coupling_eV": 1.87, "r²SCAN_gap_with_the_coupling_eV": 1.84, "valence_top_at": "Γ", "conduction_bottom_at": "near k = (0.33, 0, 1.06)", "valence_spin_splitting_meV": 0, "valence_spin_splitting_coefficient_α_eV_Å": 0, "conduction_spin_splitting_meV": 0, "conduction_spin_splitting_coefficient_α_eV_Å": 0}, "ground_state": {"method": "r²SCAN", "program": "dft", "energy_above_hull_meV_per_atom": 0, "magnetic_order": "none"}, "notes_on_the_results": {"notes": ["Without the coupling, neither edge is a threefold level that lies clear of the other bands, so no split-off energy is given."]}, "run_times": {"this_property": ["r²SCAN+SOC single point with band energies (18 atoms, 50 k-points, with a search for the band edges over many further k-points): 9 s on 16 vCPUs (AMD EPYC)."]}}